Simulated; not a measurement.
{"formula": "SbOF3", "space_group": "P4_2/mnm", "property": "orbital make-up of the electronic states", "method": {"name": "r²SCAN+rVV10, with Löwdin's projections of the states", "program": "our DFT code", "known_error": "In our tests on 61 crystals, our DFT code and VASP agreed within 0.05 eV on a centre and 1 point on a share nine times in ten, but another choice of orbitals often changes a share by 10 to 60% of itself, and typically moves a centre by 0.1 eV, or by 0.3 for an early metal's d and 0.7 for a metal's p."}, "notes": ["Our DFT code projects the states on free atoms' orbitals, made orthogonal by Löwdin's method, and our own script averages over energy, so counts and shares are approximate.", "A shell's centre is the mean energy of the middle 80% of its filled states, over all its element's atoms, and its marks are the means around their 10% and 90% points. Its count includes its share of the bonds, so a formally empty shell has one too.", "What a shell has below the lowest energy that is counted, as in the 2s bands of N, O and F, is left out, so its count can be short.", "Energies are from the valence-band top, and states are counted down to −12 eV, or −17 for Sb 5s. A shell may have gaps between its marks, so its centre is a mean and needn't be a level. Weight in a distant band can pull a mark far out, and the centre too.", "The shares of the highest filled and the lowest empty state are means over any states that are degenerate with them. Those within 0.3 eV can differ, since a flatter band nearby can outweigh that state.", "The rest of the states lies in shells that aren't named, such as most elements' outer s, or in no orbital, as between the atoms.", "These states are calculated without spin–orbit coupling, which would split Sb 5p.", "The remaining notes are on the crystal's structure and ground state.", "The gap of a halide in r²SCAN+rVV10 is typically 25 to 35% too narrow, by our tests."], "caution": "The crystal's structure or ground state is in some doubt; see the notes after the results.", "values": {"filled_shells": {"Sb 5s": {"electrons_per_atom": 0.6, "centre_eV": -8.25, "lower_mark_eV": -9.5, "upper_mark_eV": -5.7}, "Sb 5p": {"electrons_per_atom": 0.9, "centre_eV": -4.68, "lower_mark_eV": -6.9, "upper_mark_eV": -2.0}, "O 2p": {"electrons_per_atom": 5.1, "centre_eV": -1.47, "lower_mark_eV": -6.5, "upper_mark_eV": -0.1}, "F 2p": {"electrons_per_atom": 5.5, "centre_eV": -2.83, "lower_mark_eV": -5.4, "upper_mark_eV": -1.4}}, "shares_within_0.3_eV_of_the_valence_band_top_percent": {"O 2p": 83, "F 2p": 15, "Sb 5p": 1, "the rest": 1}, "shares_within_0.3_eV_of_the_conduction_band_bottom_percent": {"Sb 5s": 53, "F 2p": 29, "Sb 5p": 2, "O 2p": 1, "the rest": 14}, "shares_of_the_highest_filled_state_percent": {"O 2p": 85, "F 2p": 13, "the rest": 2}, "shares_of_the_lowest_empty_state_percent": {"Sb 5s": 55, "F 2p": 28, "Sb 5p": 1, "O 2p": 1, "the rest": 15}}, "structure": {"cell": {"a": 8.369, "c": 3.716}, "sites": [["Sb", "4f", 0.1426, 0.1426, 0], ["O", "4g", 0.3789, 0.6211, 0], ["F", "4g", 0.1032, 0.8968, 0], ["F", "8i", 0.124, 0.3638, 0]], "relaxed_in": "r²SCAN+rVV10", "starting_structure": "a calculated one from the Materials Project"}, "ground_state": {"method": "r²SCAN+rVV10", "program": "our DFT code", "energy_above_hull_meV_per_atom": 52, "magnetic_order": "none"}, "notes_on_the_results": {"notes": ["The remaining notes are on the crystal's structure and ground state.", "The crystal's relaxation began in space group P-42_1m with 20 atoms in the primitive cell, and ended within 0.03 Å of the higher symmetry of space group P4_2/mnm.", "Another structure of this formula, one built by analogy with a form of IOF₃, in space group P2_12_12_1, whose strongest bonds, judged by their lengths, form a three-dimensional network, lies 46 meV per atom below the crystal."]}, "run_times": {"this_property": ["Our DFT code, r²SCAN+rVV10 single point with density of states (20 atoms, 63 k-points, 735-point k-mesh for the density of states): 45 s on 16 vCPUs (Intel Xeon)."]}}